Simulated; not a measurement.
{"formula": "Rb3BS3", "space_group": "P2_1/c", "property": "lattice thermal conductivity", "of": {"temperature_K": 300}, "method": {"name": "the phonons' Boltzmann equation with three-phonon, four-phonon and isotope scattering, and wave-like tunnelling between branches, on forces from r²SCAN+rVV10", "program": "The DFT code, phono3py 4.13 and FourPhonon 1.3, with our own scripts for the force constants", "known_error": "In our test of r²SCAN near 300 K on 7 crystals with such strongly damped phonons, it was typically a factor of 1.4 from the measured value, and mostly too low."}, "notes": ["The conductivity is a mean over directions, for the perfect lattice as it is at 0 K, whether or not that survives to this temperature.", "The force constants were fitted to the forces in 70 randomly displaced supercells, with Born charges found by perturbation theory with r²SCAN.", "The strongest bonds set the cubic forces' share, which says little of a loosely held atom.", "The carriers' medians are weighted by the heat that each mode carries, and that of the free path needn't be the product of the other two. These medians follow whichever modes still carry the heat, so more scattering can raise them.", "Branches are counted from the lowest at each wavevector.", "The phonons' mesh has 225 wavevectors, and a listed mode's share of the heat is that of all its equivalent wavevectors together. The modes nearest Γ also stand for the longer waves that the mesh misses, so their shares, and those of the lowest frequencies, depend on the mesh.", "Tunnelling between branches is in the conductivity, and is left out of the shares of the heat and of the medians.", "An element's sites are numbered in the order in which the structure lists them.", "Wavevectors q are in the reciprocal axes of the conventional cell.", "The remaining notes are on the crystal's structure and ground state.", "The gap in r²SCAN+rVV10 is typically 20 to 30% too narrow, by our tests."], "caution": "Some of these results are doubtful; see the notes after them.", "values": {"conductivity_W_per_m_K": 0.51, "conductivity_by_axis_W_per_m_K": {"a": 0.39, "b": 0.62, "c": 0.5}, "principal_conductivities_W_per_m_K": [0.38, 0.53, 0.62], "isotopically_pure_conductivity_W_per_m_K": 0.51, "conductivity_in_100_nm_grains_W_per_m_K": 0.46, "conductivity_by_axis_within_one_100_nm_grain_W_per_m_K": {"a": 0.35, "b": 0.56, "c": 0.44}, "frequency_below_which_heat_is_carried_in_100_nm_grains_cm-1": {"50%": 27, "90%": 82}, "percent_of_heat_by_the_lowest_three_branches_in_100_nm_grains": 63, "lattice_thermal_diffusivity_mm2_per_s": 0.41, "isochoric_heat_capacity_MJ_per_m3_K": 1.25, "heat_carriers": {"median_free_path_nm": 9.9, "median_speed_km_per_s": 1.6, "median_lifetime_ps": 5.2, "percent_of_heat_capacity_that_carries_half_the_heat": 0.53}, "frequency_below_which_heat_is_carried_cm-1": {"50%": 24, "90%": 76}, "percent_of_heat_by_frequency_cm-1": {"0 to 10": 12, "10 to 20": 27, "20 to 30": 24, "30 to 40": 11, "40 to 50": 5, "50 to 60": 4, "60 to 70": 4, "70 to 80": 3, "80 to 90": 3, "90 to 100": 2, "over 100": 4}, "percent_of_heat_by_branch": {"1": 22, "2": 26, "3": 21, "4": 4, "5": 4, "6": 1, "7 to 84": 22}, "modes_that_carry_the_most_heat": [{"branch": 3, "at": "q = (0, 1/9, 1/5)", "equivalent_wavevectors": 4, "frequency_cm-1": 27, "speed_km_per_s": 3.4, "lifetime_ps": 8.6, "percent_of_heat": 4.3}, {"branch": 2, "at": "q = (0, 0, 1/5)", "equivalent_wavevectors": 2, "frequency_cm-1": 10, "speed_km_per_s": 1.9, "lifetime_ps": 48, "percent_of_heat": 4.1}, {"branch": 2, "at": "q = (0, 1/9, 0)", "equivalent_wavevectors": 2, "frequency_cm-1": 12, "speed_km_per_s": 2.1, "lifetime_ps": 31, "percent_of_heat": 3.5}, {"branch": 3, "at": "q = (0, 1/9, 0)", "equivalent_wavevectors": 2, "frequency_cm-1": 21, "speed_km_per_s": 3.4, "lifetime_ps": 11, "percent_of_heat": 3.5}, {"branch": 3, "at": "q = (0, 0, 1/5)", "equivalent_wavevectors": 2, "frequency_cm-1": 19, "speed_km_per_s": 3.5, "lifetime_ps": 9.7, "percent_of_heat": 2.8}, {"branch": 1, "at": "q = (0, 0, 1/5)", "equivalent_wavevectors": 2, "frequency_cm-1": 9, "speed_km_per_s": 1.9, "lifetime_ps": 33, "percent_of_heat": 2.7}, {"branch": 1, "at": "q = (1/5, 0, 0)", "equivalent_wavevectors": 2, "frequency_cm-1": 9, "speed_km_per_s": 1.6, "lifetime_ps": 30, "percent_of_heat": 2.5}, {"branch": 3, "at": "q = (1/5, 0, 0)", "equivalent_wavevectors": 2, "frequency_cm-1": 18, "speed_km_per_s": 2.6, "lifetime_ps": 11, "percent_of_heat": 2.4}], "heat_capacity_weighted_anharmonic_linewidth_percent_of_frequency": 6.4, "cubic_forces_at_classical_thermal_displacements_percent_of_harmonic": 20, "four_phonon_percent_of_heat_carrying_phonons_scattering": 14, "tunnelling_percent_of_conductivity": 40}, "structure": {"cell": {"a": 10.107, "b": 6.345, "c": 13.029, "beta": 103.33}, "sites": [["Rb", "4e", 0.0364, 0.222, 0.3588], ["Rb", "4e", 0.2574, 0.6494, 0.4931], ["Rb", "4e", 0.4009, 0.0619, 0.2996], ["B", "4e", 0.2331, 0.1199, 0.6274], ["S", "4e", 0.0827, 0.2136, 0.1179], ["S", "4e", 0.2814, 0.5735, 0.2349], ["S", "4e", 0.3409, 0.1536, 0.5334]], "relaxed_in": "r²SCAN+rVV10", "starting_structure": "a measured one from the Crystallography Open Database"}, "ground_state": {"method": "r²SCAN+rVV10", "program": "dft", "energy_above_hull_meV_per_atom": 0, "magnetic_order": "none"}, "notes_on_the_results": {"notes": ["The direction of the lowest principal value lies 13° from a.", "The conductivity would be 11% higher without four-phonon scattering, and unchanged in the relaxation-time approximation.", "Our own correction for the longest sound waves, which phono3py's mesh samples poorly, gives 10% of the conductivity.", "The grains' walls are taken to scatter every phonon. The conductivity in grains includes 0.20 W/(m K) of tunnelling, which was calculated again with the walls' scattering added to the modes' widths. The values by axis within one grain include tunnelling.", "Tunnelling isn't calculated again for the mean values without four-phonon scattering and with one isotope of each element, but is held at 0.20 W/(m K).", "By the fitted force constants, the lowest optical mode at Γ is 34 cm⁻¹, moving the atoms mostly along a, with 82% of its kinetic energy on Rb (54% on Rb2 and 19% on Rb1) and 16% on S; and the lowest mode of the waves that double the cell, at q = (1/2, 0, 0), is 16 cm⁻¹, with 71% of its kinetic energy on Rb (30% on Rb1 and 30% on Rb2) and 26% on S (12% on S1). Under 40 cm⁻¹ the fit can be off by tens of cm⁻¹, and can hide a weak instability. A mode can be low because its atoms are heavy, so these shares needn't show which atom is held most loosely.", "At 300 K its phonons are strongly damped. Heat then also shifts their frequencies, which is left out, and can change the value by a third or more.", "A separate calculation of its harmonic spectrum, by frozen waves, found no imaginary mode at its own wavevectors.", "The remaining notes are on the crystal's structure and ground state.", "Learned potentials relaxed some other structures of this formula and put them higher, and DFT didn't calculate them, so one may still be lower."]}, "run_times": {"this_property": ["Drawing of randomly displaced supercells: 3 s on 4 vCPUs (Intel Xeon).", "r²SCAN+rVV10 single point, 74 runs: from 12 s (84 atoms, 3 k-points) to 82 s (140 atoms, 2×2×2 k-mesh) on 16 vCPUs, summing to 33 min.", "r²SCAN DFPT permittivity and Born charges with their ground state (28 atoms, 12 k-points, further k-points of its own for the field's response): 26 s on 16 vCPUs (AMD EPYC).", "phono3py and FourPhonon, phonon Boltzmann transport with three-phonon scattering and randomly sampled four-phonon processes, after a fit of force constants to given forces (28 atoms, 225 three-phonon q-points): 9.7 min on 16 vCPUs (Intel Xeon).", "Together these used 12 vCPU-hours."]}}